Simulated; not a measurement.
{"formula": "Cs2NaLiTe2", "space_group": "P-4m2", "property": "spin–orbit splittings at the band edges", "method": {"name": "r²SCAN with spin–orbit coupling", "program": "dft", "known_error": "In our tests on 11 semiconductors with no atom heavier than tellurium, r²SCAN's split-off energies were typically 5% under the measured ones (in Carrier and Wei, arXiv:cond-mat/0403409), while its gaps are usually too narrow, and its spin splittings have had only one test against measurement (Sakano et al., arXiv:1205.3005)."}, "notes": ["The bands, and so the gap, were made self-consistent with spin–orbit coupling, with no atom moved.", "The remaining notes are on the crystal's structure and ground state.", "The gap in r²SCAN+rVV10 is typically 20 to 30% too narrow, by our tests.", "With spin–orbit coupling a gap in r²SCAN+rVV10 is usually too narrow, so it needn't be nearer the real one than the gap without."], "values": {"r²SCAN_gap_without_the_coupling_eV": 2.77, "r²SCAN_gap_with_the_coupling_eV": 2.52, "valence_top_at": "Z", "conduction_bottom_at": "Γ", "valence_spin_splitting_meV": 0, "valence_spin_splitting_coefficient_α_eV_Å": "under 0.05", "conduction_spin_splitting_meV": 0, "conduction_spin_splitting_coefficient_α_eV_Å": "under 0.05"}, "structure": {"cell": {"a": 5.172, "c": 8.36}, "sites": [["Cs", "2g", 0, 0.5, 0.343], ["Na", "1a", 0, 0, 0], ["Li", "1b", 0.5, 0.5, 0], ["Te", "2g", 0, 0.5, 0.8107]], "relaxed_in": "r²SCAN+rVV10", "starting_structure": "a calculated one from the Open Quantum Materials Database"}, "ground_state": {"method": "r²SCAN+rVV10", "program": "dft", "energy_above_hull_meV_per_atom": 16, "magnetic_order": "none"}, "notes_on_the_results": {"notes": ["Without the coupling, neither edge is a threefold level that lies clear of the other bands, so no split-off energy is given.", "Spins at the valence edge: the band's two branches lie within 1 meV of each other. Near Z they have no splitting that is linear in k, or one with a coefficient under 0.05 eV Å. The fit gives about 0.020, which is too small to be resolved here.", "Spins at the conduction edge: the band's two branches lie within 1 meV of each other. Near Γ they have no splitting that is linear in k, or one with a coefficient under 0.05 eV Å. The fit gives about 0.012, which is too small to be resolved here."]}, "run_times": {"this_property": ["r²SCAN single point, 2 runs (6 atoms): 7 s (75 k-points) and 10 s (150 k-points) on 4 vCPUs (Intel Xeon).", "r²SCAN single point with band energies, 2 runs (6 atoms, 75 k-points): 8 s (bands at 6 k-points) and 14 s (bands at 40 k-points) on 4 vCPUs (Intel Xeon).", "r²SCAN+SOC single point with band energies (6 atoms, 75 k-points, with a search for the band edges over many further k-points): 16 s on 16 vCPUs (Intel Xeon).", "Together these used 6.9 vCPU-minutes."]}}